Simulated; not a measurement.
{"formula": "BaMgGa2Si", "space_group": "Imm2", "property": "optical response and colour of a metal", "method": {"name": "r²SCAN", "program": "dft", "known_error": "In our tests on 21 metals, its reflectance near 633 nm missed the measured one by 4 percentage points in the median, but by 19 to 28 in copper, TiN and AuAl₂, and in an earlier test by 38 in VN."}, "notes": ["The spectrum is that of independent particles, without local fields or spin–orbit coupling. The free electrons' damping isn't calculated, but taken as 0.1 eV. The transitions between bands are smeared by 0.1 eV, and their lifetimes, which would smooth peaks and dips, are left out.", "A reflectance is a flat surface's at normal incidence, and the colour is that of its mirror reflection in daylight. They and ε are means over polarisations. The film is free-standing and has that mean ε, and the sunlight is AM1.5G. The sphere is far smaller than the wavelength, and a value for a range is a mean over photon energy. The dip is the lowest clear local minimum from 390 to 750 nm, and its place is only rough.", "The lowest plasmon is taken as the first energy at which ε₁ rises through zero with an ε₂ under 2, or under 5 if that zero is sharp. The strongest peak of energy loss can lie far higher. Over 8 eV ε₁ often grazes zero, so the plasmon can be many eV wide, and another zero could have counted. Its energy hasn't been tested against measurement."], "structure": {"cell": {"a": 4.589, "b": 4.603, "c": 10.892}, "sites": [["Ba", "2a", 0, 0, 0], ["Mg", "2b", 0, 0.5, 0.2458], ["Ga", "2a", 0, 0, 0.381], ["Ga", "2b", 0, 0.5, 0.7494], ["Si", "2a", 0, 0, 0.6112]], "relaxed_in": "r²SCAN", "starting_structure": "a calculated one from the Alexandria database"}, "values": {"unscreened_plasma_energy_of_free_electrons_eV": 2.73, "least_unscreened_plasma_energy_over_polarisations_eV": 2.21, "polarisation_of_plasmon_and_onset": "along b", "lowest_plasmon_eV": 12.08, "interband_onset_eV": null, "reflectance_percent": {"450 nm": 58, "550 nm": 51, "633 nm": 51, "650 nm": 51}, "permittivity_at_633_nm": {"ε1": 7.2, "ε2": 22}, "dip_in_reflectance": {"wavelength_nm": 690, "reflectance_percent": 50}, "interband_ε2": {"0.5 eV": 48, "0.75 eV": 26, "1 eV": 25, "1.25 eV": 21, "1.5 eV": 22, "2 eV": 22, "3 eV": 18, "5 eV": 6.1}, "colour_CIELAB": {"L*": 77, "a*": 1, "b*": -6, "C*": 6}, "sunlight_absorbed_by_an_opaque_piece_percent": 46, "daylight_through_a_10_nm_film_percent": 20, "width_of_hyperbolic_range_eV": 0.0, "absorption_of_a_small_sphere_in_water_um2_per_um3": {"400 to 700 nm": 11, "700 to 1350 nm": 5.2}, "mean_interband_ε2_from_800_to_2500_nm": 26}, "ground_state": {"method": "r²SCAN", "program": "dft", "energy_above_hull_meV_per_atom": 56, "magnetic_order": "none"}, "notes_on_the_results": {"notes": ["The free electrons' plasma energy is 2.73 eV (2.6 along a, 3.2 along b and 2.2 along c). The plasmon is given for light polarised along b, where the crystal conducts best. That polarisation's ε₁ first rises through zero at 1.32 eV, but with an ε₂ of 17 that is too damped to count as a plasmon. The lowest zero that is sharp, or has little loss, is the plasmon at 12.08 eV.", "For light polarised along b, the ε₂ of the transitions between bands is already over 1 at 0.3 eV, the lowest energy that is looked at, so no onset is given. A clear window, in which it stays under 1 just above the plasmon, is looked for only where the plasmon lies under 5 eV.", "At 633 nm, depending on the polarisation, it reflects 52% along a, 47% along b and 55% along c, a contrast of 9 points by the unrounded values.", "The absorption of a small sphere of it in water has no strong, clear peak between 0.5 and 5 eV, but rises to 75 μm² per μm³ by 5 eV. The sphere's plasmon needs ε₁ near −3.5 and a small ε₂.", "From 0.48 eV to 1.31 eV, ε₁ is negative for one polarisation and positive for another, and that is the widest of several such stretches. But to count as hyperbolic it has to be larger in size than ε₂ in both, and no such range is 0.05 eV wide. Within that stretch it comes nearest at 0.68 eV, where ε is −1.6 + 36i along a, −28 + 36i along b and 18 + 23i along c."]}, "run_times": {"this_property": ["r²SCAN single point with independent-particle optics (5 atoms, 512 k-points, 65 bands, k·p interpolation between the k-points): 75 s on 4 vCPUs (AMD EPYC)."]}}